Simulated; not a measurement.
{"series": "Responses to fields and strains: AlN with n In on cation sites and n La on cation sites, in a cell of 48 formula units, stress-free", "what_changes": "the number n", "about": "These values are gathered from the members' own records, and the series may have further members that aren't given here. A pair of members is compared in the methods that have both. The methods disagree on it if two put it in opposite orders, each by more than any stated margin, and it's otherwise too close to tell if one is within that margin. Signs are counted likewise. A percentage is null where the mean size is within the margin. Agreement between methods doesn't show that they're right.", "quantities": [{"quantity": "the wurtzite phase's static permittivity along c", "methods_and_checks": ["DFT, for one domain at 0 K, from structures that the learned potential PET-MAD proposed. Each functional has its own relaxations. Against measurements, the static permittivity of stress-free cells in r²SCAN+rVV10 had errors of −35 to +15% (9 values) in AlN and its alloys."], "members": [{"member": "n = 0 (Al48N48)", "r²SCAN+rVV10": 9.15, "r²SCAN": 9.17, "PBEsol": 9.79, "LDA": 9.53, "HSE06": 9.15}, {"member": "n = 2 (Al44In2La2N48)", "r²SCAN+rVV10": 10.27, "r²SCAN": 10.3, "PBEsol": 10.99, "LDA": 10.71, "HSE06": 10.18}, {"member": "n = 4 (Al40In4La4N48)", "r²SCAN+rVV10": 11.47, "r²SCAN": 11.51, "PBEsol": 12.23, "LDA": 11.94, "HSE06": 11.26}, {"member": "n = 6 (Al36In6La6N48)", "r²SCAN+rVV10": 13.16, "r²SCAN": 13.23, "PBEsol": 14.01, "LDA": 13.67, "HSE06": 12.83}, {"member": "n = 8 (Al32In8La8N48)", "r²SCAN+rVV10": 13.81, "r²SCAN": 13.86, "PBEsol": 14.82, "LDA": 14.51, "HSE06": 13.4}], "agreement": {"margin": 0.05, "all methods": {"on_each_member's_sign": {"agree": 5, "disagree": 0}, "on_each_pair's_order": {"agree": 10, "disagree": 0}}, "r²SCAN against r²SCAN+rVV10": {"on_each_member's_sign": {"agree": 5, "disagree": 0}, "on_each_pair's_order": {"agree": 10, "disagree": 0}, "mean_difference": 0.042, "mean_absolute_difference_as_percent_of_the_mean_size": 0.4, "mean_absolute_difference_in_changes_between_members_as_percent_of_their_mean_size": 1.0}, "PBEsol against r²SCAN+rVV10": {"on_each_member's_sign": {"agree": 5, "disagree": 0}, "on_each_pair's_order": {"agree": 10, "disagree": 0}, "mean_difference": 0.796, "mean_absolute_difference_as_percent_of_the_mean_size": 6.9, "mean_absolute_difference_in_changes_between_members_as_percent_of_their_mean_size": 7.1}, "LDA against r²SCAN+rVV10": {"on_each_member's_sign": {"agree": 5, "disagree": 0}, "on_each_pair's_order": {"agree": 10, "disagree": 0}, "mean_difference": 0.5, "mean_absolute_difference_as_percent_of_the_mean_size": 4.3, "mean_absolute_difference_in_changes_between_members_as_percent_of_their_mean_size": 5.8}, "HSE06 against r²SCAN+rVV10": {"on_each_member's_sign": {"agree": 5, "disagree": 0}, "on_each_pair's_order": {"agree": 10, "disagree": 0}, "mean_difference": -0.208, "mean_absolute_difference_as_percent_of_the_mean_size": 1.8, "mean_absolute_difference_in_changes_between_members_as_percent_of_their_mean_size": 8.7}}}, {"quantity": "the wurtzite phase's e33, in C/m²", "methods_and_checks": ["DFT, for one domain at 0 K, from structures that the learned potential PET-MAD proposed. Each functional has its own relaxations. Against measurements, the constants e of stress-free cells in r²SCAN+rVV10 had errors of −13 to +24% (14 values) in AlN and its alloys."], "members": [{"member": "n = 0 (Al48N48)", "r²SCAN+rVV10": 1.51, "r²SCAN": 1.46, "PBEsol": 1.59, "LDA": 1.64, "HSE06": 1.53}, {"member": "n = 2 (Al44In2La2N48)", "r²SCAN+rVV10": 1.47, "r²SCAN": 1.42, "PBEsol": 1.55, "LDA": 1.62, "HSE06": 1.48}, {"member": "n = 4 (Al40In4La4N48)", "r²SCAN+rVV10": 1.46, "r²SCAN": 1.41, "PBEsol": 1.53, "LDA": 1.6, "HSE06": 1.44}, {"member": "n = 6 (Al36In6La6N48)", "r²SCAN+rVV10": 1.55, "r²SCAN": 1.5, "PBEsol": 1.61, "LDA": 1.67, "HSE06": 1.52}, {"member": "n = 8 (Al32In8La8N48)", "r²SCAN+rVV10": 1.22, "r²SCAN": 1.18, "PBEsol": 1.3, "LDA": 1.34, "HSE06": 1.22}], "agreement": {"margin": 0.015, "all methods": {"on_each_member's_sign": {"agree": 5, "disagree": 0}, "on_each_pair's_order": {"agree": 8, "disagree": 0, "too_close_to_tell": 2}}, "r²SCAN against r²SCAN+rVV10": {"on_each_member's_sign": {"agree": 5, "disagree": 0}, "on_each_pair's_order": {"agree": 9, "disagree": 0, "too_close_to_tell": 1}, "mean_difference": -0.048, "mean_absolute_difference_as_percent_of_the_mean_size": 3.3, "mean_absolute_difference_in_changes_between_members_as_percent_of_their_mean_size": 2.8}, "PBEsol against r²SCAN+rVV10": {"on_each_member's_sign": {"agree": 5, "disagree": 0}, "on_each_pair's_order": {"agree": 9, "disagree": 0, "too_close_to_tell": 1}, "mean_difference": 0.074, "mean_absolute_difference_as_percent_of_the_mean_size": 5.1, "mean_absolute_difference_in_changes_between_members_as_percent_of_their_mean_size": 7.0}, "LDA against r²SCAN+rVV10": {"on_each_member's_sign": {"agree": 5, "disagree": 0}, "on_each_pair's_order": {"agree": 9, "disagree": 0, "too_close_to_tell": 1}, "mean_difference": 0.132, "mean_absolute_difference_as_percent_of_the_mean_size": 9.2, "mean_absolute_difference_in_changes_between_members_as_percent_of_their_mean_size": 11.3}, "HSE06 against r²SCAN+rVV10": {"on_each_member's_sign": {"agree": 5, "disagree": 0}, "on_each_pair's_order": {"agree": 8, "disagree": 0, "too_close_to_tell": 2}, "mean_difference": -0.004, "mean_absolute_difference_as_percent_of_the_mean_size": 1.1, "mean_absolute_difference_in_changes_between_members_as_percent_of_their_mean_size": 18.3}}}, {"quantity": "the wurtzite phase's d33 with its plane clamped, in pm/V", "methods_and_checks": ["DFT, for one domain at 0 K, from structures that the learned potential PET-MAD proposed. Each functional has its own relaxations. Against measurements, the constants d of stress-free cells in r²SCAN+rVV10 had errors of −22 to +28% (9 values) in AlN and its alloys."], "members": [{"member": "n = 0 (Al48N48)", "r²SCAN+rVV10": 3.92, "r²SCAN": 3.81, "PBEsol": 4.48, "LDA": 4.43, "HSE06": 4.02}, {"member": "n = 2 (Al44In2La2N48)", "r²SCAN+rVV10": 4.15, "r²SCAN": 4.02, "PBEsol": 4.74, "LDA": 4.7, "HSE06": 4.21}, {"member": "n = 4 (Al40In4La4N48)", "r²SCAN+rVV10": 4.51, "r²SCAN": 4.36, "PBEsol": 5.1, "LDA": 5.09, "HSE06": 4.47}, {"member": "n = 6 (Al36In6La6N48)", "r²SCAN+rVV10": 5.32, "r²SCAN": 5.17, "PBEsol": 5.9, "LDA": 5.85, "HSE06": 5.21}, {"member": "n = 8 (Al32In8La8N48)", "r²SCAN+rVV10": 4.31, "r²SCAN": 4.19, "PBEsol": 4.88, "LDA": 4.79, "HSE06": 4.3}], "agreement": {"margin": 0.05, "all methods": {"on_each_member's_sign": {"agree": 5, "disagree": 0}, "on_each_pair's_order": {"agree": 10, "disagree": 0}}, "r²SCAN against r²SCAN+rVV10": {"on_each_member's_sign": {"agree": 5, "disagree": 0}, "on_each_pair's_order": {"agree": 10, "disagree": 0}, "mean_difference": -0.132, "mean_absolute_difference_as_percent_of_the_mean_size": 3.0, "mean_absolute_difference_in_changes_between_members_as_percent_of_their_mean_size": 3.5}, "PBEsol against r²SCAN+rVV10": {"on_each_member's_sign": {"agree": 5, "disagree": 0}, "on_each_pair's_order": {"agree": 10, "disagree": 0}, "mean_difference": 0.578, "mean_absolute_difference_as_percent_of_the_mean_size": 13.0, "mean_absolute_difference_in_changes_between_members_as_percent_of_their_mean_size": 2.5}, "LDA against r²SCAN+rVV10": {"on_each_member's_sign": {"agree": 5, "disagree": 0}, "on_each_pair's_order": {"agree": 10, "disagree": 0}, "mean_difference": 0.53, "mean_absolute_difference_as_percent_of_the_mean_size": 11.9, "mean_absolute_difference_in_changes_between_members_as_percent_of_their_mean_size": 7.6}, "HSE06 against r²SCAN+rVV10": {"on_each_member's_sign": {"agree": 5, "disagree": 0}, "on_each_pair's_order": {"agree": 10, "disagree": 0}, "mean_difference": 0.0, "mean_absolute_difference_as_percent_of_the_mean_size": 1.4, "mean_absolute_difference_in_changes_between_members_as_percent_of_their_mean_size": 16.5}}}, {"quantity": "the wurtzite phase's thickness coupling kt², in %", "methods_and_checks": ["DFT, for one domain at 0 K, from structures that the learned potential PET-MAD proposed. Each functional has its own relaxations. Against measurements, the coupling of stress-free cells in r²SCAN+rVV10 had errors of −4 to +94% (7 values) in AlN and its alloys."], "members": [{"member": "n = 0 (Al48N48)", "r²SCAN+rVV10": 6.8, "r²SCAN": 6.4, "PBEsol": 7.6, "LDA": 7.9, "HSE06": 7.1}, {"member": "n = 2 (Al44In2La2N48)", "r²SCAN+rVV10": 6.3, "r²SCAN": 5.9, "PBEsol": 7.0, "LDA": 7.4, "HSE06": 6.5}, {"member": "n = 4 (Al40In4La4N48)", "r²SCAN+rVV10": 6.1, "r²SCAN": 5.7, "PBEsol": 6.7, "LDA": 7.1, "HSE06": 6.1}, {"member": "n = 6 (Al36In6La6N48)", "r²SCAN+rVV10": 6.6, "r²SCAN": 6.2, "PBEsol": 7.1, "LDA": 7.5, "HSE06": 6.5}, {"member": "n = 8 (Al32In8La8N48)", "r²SCAN+rVV10": 4.1, "r²SCAN": 3.9, "PBEsol": 4.6, "LDA": 4.8, "HSE06": 4.2}], "agreement": {"margin": 0.15, "all methods": {"on_each_member's_sign": {"agree": 5, "disagree": 0}, "on_each_pair's_order": {"agree": 9, "disagree": 0, "too_close_to_tell": 1}}, "r²SCAN against r²SCAN+rVV10": {"on_each_member's_sign": {"agree": 5, "disagree": 0}, "on_each_pair's_order": {"agree": 10, "disagree": 0}, "mean_difference": -0.36, "mean_absolute_difference_as_percent_of_the_mean_size": 6.0, "mean_absolute_difference_in_changes_between_members_as_percent_of_their_mean_size": 6.8}, "PBEsol against r²SCAN+rVV10": {"on_each_member's_sign": {"agree": 5, "disagree": 0}, "on_each_pair's_order": {"agree": 9, "disagree": 0, "too_close_to_tell": 1}, "mean_difference": 0.62, "mean_absolute_difference_as_percent_of_the_mean_size": 10.4, "mean_absolute_difference_in_changes_between_members_as_percent_of_their_mean_size": 13.6}, "LDA against r²SCAN+rVV10": {"on_each_member's_sign": {"agree": 5, "disagree": 0}, "on_each_pair's_order": {"agree": 9, "disagree": 0, "too_close_to_tell": 1}, "mean_difference": 0.96, "mean_absolute_difference_as_percent_of_the_mean_size": 16.1, "mean_absolute_difference_in_changes_between_members_as_percent_of_their_mean_size": 16.9}, "HSE06 against r²SCAN+rVV10": {"on_each_member's_sign": {"agree": 5, "disagree": 0}, "on_each_pair's_order": {"agree": 9, "disagree": 0, "too_close_to_tell": 1}, "mean_difference": 0.1, "mean_absolute_difference_as_percent_of_the_mean_size": 2.3, "mean_absolute_difference_in_changes_between_members_as_percent_of_their_mean_size": 16.9}}}, {"quantity": "the wurtzite phase's C33, in GPa", "methods_and_checks": ["DFT, for one domain at 0 K, from structures that the learned potential PET-MAD proposed. Each functional has its own relaxations. Against measurements, the stiffness of stress-free cells in r²SCAN+rVV10 had errors of −16 to +14% (19 values) in AlN and its alloys."], "members": [{"member": "n = 0 (Al48N48)", "r²SCAN+rVV10": 384.0, "r²SCAN": 384.0, "PBEsol": 354.0, "LDA": 371.0, "HSE06": 381.0}, {"member": "n = 2 (Al44In2La2N48)", "r²SCAN+rVV10": 355.0, "r²SCAN": 354.0, "PBEsol": 328.0, "LDA": 344.0, "HSE06": 353.0}, {"member": "n = 4 (Al40In4La4N48)", "r²SCAN+rVV10": 324.0, "r²SCAN": 323.0, "PBEsol": 300.0, "LDA": 315.0, "HSE06": 323.0}, {"member": "n = 6 (Al36In6La6N48)", "r²SCAN+rVV10": 292.0, "r²SCAN": 290.0, "PBEsol": 272.0, "LDA": 286.0, "HSE06": 292.0}, {"member": "n = 8 (Al32In8La8N48)", "r²SCAN+rVV10": 284.0, "r²SCAN": 281.0, "PBEsol": 266.0, "LDA": 279.0, "HSE06": 285.0}], "agreement": {"margin": 1.5, "all methods": {"on_each_member's_sign": {"agree": 5, "disagree": 0}, "on_each_pair's_order": {"agree": 10, "disagree": 0}}, "r²SCAN against r²SCAN+rVV10": {"on_each_member's_sign": {"agree": 5, "disagree": 0}, "on_each_pair's_order": {"agree": 10, "disagree": 0}, "mean_difference": -1.4, "mean_absolute_difference_as_percent_of_the_mean_size": 0.4, "mean_absolute_difference_in_changes_between_members_as_percent_of_their_mean_size": 2.7}, "PBEsol against r²SCAN+rVV10": {"on_each_member's_sign": {"agree": 5, "disagree": 0}, "on_each_pair's_order": {"agree": 10, "disagree": 0}, "mean_difference": -23.8, "mean_absolute_difference_as_percent_of_the_mean_size": 7.3, "mean_absolute_difference_in_changes_between_members_as_percent_of_their_mean_size": 11.8}, "LDA against r²SCAN+rVV10": {"on_each_member's_sign": {"agree": 5, "disagree": 0}, "on_each_pair's_order": {"agree": 10, "disagree": 0}, "mean_difference": -8.8, "mean_absolute_difference_as_percent_of_the_mean_size": 2.7, "mean_absolute_difference_in_changes_between_members_as_percent_of_their_mean_size": 8.0}, "HSE06 against r²SCAN+rVV10": {"on_each_member's_sign": {"agree": 5, "disagree": 0}, "on_each_pair's_order": {"agree": 10, "disagree": 0}, "mean_difference": -1.0, "mean_absolute_difference_as_percent_of_the_mean_size": 0.4, "mean_absolute_difference_in_changes_between_members_as_percent_of_their_mean_size": 3.8}}}]}